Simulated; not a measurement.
{"series": "Adatoms on Ag(111) under 3% of biaxial tension", "what_changes": "the adatom", "about": "These values are gathered from the members' own records, and the series may have further members that aren't given here. A pair of members is compared in the methods that have both. The methods disagree on it if two put it in opposite orders, each by more than any stated margin, and it's otherwise too close to tell if one is within that margin. Signs are counted likewise. A percentage is null where the mean size is within the margin. Agreement between methods doesn't show that they're right.", "quantities": [{"quantity": "barrier for hopping, in the easiest direction, in eV", "methods_and_checks": ["Plane-wave PAW in the DFT code. Sites and paths were searched on a learned potential that was corrected to each member's first method, and were converged in every semilocal one, while any hybrid's values are single points. A barrier for hopping is the highest saddle on the lowest route that was found from the adatom's lowest site to a copy of it, less that site's energy. On flat faces, mostly of metals, r²SCAN+rVV10's barriers have a median error of 26% against 87 measurements, which misses our mark of 20%. No strained, capped, alloyed or partly covered metal was among them."], "members": [{"member": "Al", "r²SCAN+rVV10": 0.035, "PBEsol": 0.04, "RPBE": 0.006}, {"member": "Ti", "r²SCAN+rVV10": 0.027, "PBEsol": 0.028, "RPBE": 0.013}, {"member": "Mn", "r²SCAN+rVV10": 0.044, "PBEsol": 0.052, "RPBE": 0.036}, {"member": "Co", "r²SCAN+rVV10": 0.048, "PBEsol": 0.06, "RPBE": 0.037}, {"member": "Ni", "r²SCAN+rVV10": 0.068, "PBEsol": 0.07, "RPBE": 0.041}, {"member": "Cu", "r²SCAN+rVV10": 0.08, "PBEsol": 0.088, "RPBE": 0.072}, {"member": "Mo", "r²SCAN+rVV10": 0.036, "PBEsol": 0.033, "RPBE": 0.025}, {"member": "Ru", "r²SCAN+rVV10": 0.039, "PBEsol": 0.032, "RPBE": 0.02}, {"member": "Ag", "r²SCAN+rVV10": 0.067, "PBEsol": 0.074, "RPBE": 0.06}, {"member": "W", "r²SCAN+rVV10": 0.029, "PBEsol": 0.022, "RPBE": 0.018}, {"member": "Ir", "note": "Its own record lists a doubt.", "r²SCAN+rVV10": 0.03, "PBEsol": 0.072, "RPBE": 0.079}, {"member": "Pt", "r²SCAN+rVV10": 0.061, "PBEsol": 0.07, "RPBE": 0.049}, {"member": "Au", "r²SCAN+rVV10": 0.087, "PBEsol": 0.097, "RPBE": 0.086}], "agreement": {"margin": 0.02, "all methods": {"on_each_member's_sign": {"agree": 9, "disagree": 0, "too_close_to_tell": 4}, "on_each_pair's_order": {"agree": 31, "disagree": 2, "too_close_to_tell": 45}}, "PBEsol against r²SCAN+rVV10": {"on_each_member's_sign": {"agree": 13, "disagree": 0}, "on_each_pair's_order": {"agree": 33, "disagree": 0, "too_close_to_tell": 45}, "mean_difference": 0.00669, "mean_absolute_difference_as_percent_of_the_mean_size": 18.6, "mean_absolute_difference_in_changes_between_members_as_percent_of_their_mean_size": 52.1}, "RPBE against r²SCAN+rVV10": {"on_each_member's_sign": {"agree": 9, "disagree": 0, "too_close_to_tell": 4}, "on_each_pair's_order": {"agree": 31, "disagree": 2, "too_close_to_tell": 45}, "mean_difference": -0.00838, "mean_absolute_difference_as_percent_of_the_mean_size": 31.8, "mean_absolute_difference_in_changes_between_members_as_percent_of_their_mean_size": 72.9}}}, {"quantity": "barrier for exchange with a surface atom, in eV", "methods_and_checks": ["Plane-wave PAW in the DFT code. Sites and paths were searched on a learned potential that was corrected to each member's first method, and were converged in every semilocal one, while any hybrid's values are single points. In an exchange the adatom takes a surface atom's place, and that atom becomes the adatom. On flat faces, mostly of metals, r²SCAN+rVV10's barriers have a median error of 26% against 87 measurements, which misses our mark of 20%. No strained, capped, alloyed or partly covered metal was among them."], "members": [{"member": "Al", "r²SCAN+rVV10": 0.493, "PBEsol": 0.54, "RPBE": 0.223}, {"member": "Ir", "note": "Its own record lists a doubt.", "RPBE": 0.153}]}, {"quantity": "adsorption energy, in eV", "methods_and_checks": ["Plane-wave PAW in the DFT code. Sites and paths were searched on a learned potential that was corrected to each member's first method, and were converged in every semilocal one, while any hybrid's values are single points. An adsorption energy is from the clean slab and the free atom, and is negative where the atom binds. Against 26 measured adsorption energies of metal atoms, nearly all on metals, r²SCAN+rVV10's median error is 26% (0.53 eV; always guessing the measured median gives 15%), and it binds too strongly in 21. That misses our mark of 10%."], "members": [{"member": "Al", "r²SCAN+rVV10": -2.711, "PBEsol": -2.933, "RPBE": -2.134}, {"member": "Ti", "r²SCAN+rVV10": -2.546, "PBEsol": -3.039, "RPBE": -2.173}, {"member": "Mn", "r²SCAN+rVV10": -2.041, "PBEsol": -2.293, "RPBE": -1.467}, {"member": "Co", "r²SCAN+rVV10": -2.627, "PBEsol": -2.764, "RPBE": -1.909}, {"member": "Ni", "r²SCAN+rVV10": -2.631, "PBEsol": -3.073, "RPBE": -2.095}, {"member": "Cu", "r²SCAN+rVV10": -2.775, "PBEsol": -2.736, "RPBE": -1.982}, {"member": "Mo", "r²SCAN+rVV10": -1.94, "PBEsol": -2.208, "RPBE": -1.444}, {"member": "Ru", "r²SCAN+rVV10": -2.699, "PBEsol": -3.061, "RPBE": -2.007}, {"member": "Ag", "r²SCAN+rVV10": -2.413, "PBEsol": -2.314, "RPBE": -1.568}, {"member": "W", "r²SCAN+rVV10": -2.395, "PBEsol": -2.765, "RPBE": -1.915}, {"member": "Ir", "note": "Its own record lists a doubt.", "r²SCAN+rVV10": -3.366, "PBEsol": -3.975, "RPBE": -2.775}, {"member": "Pt", "r²SCAN+rVV10": -4.145, "PBEsol": -4.331, "RPBE": -3.317}, {"member": "Au", "r²SCAN+rVV10": -3.195, "PBEsol": -3.031, "RPBE": -2.226}], "agreement": {"margin": 0.02, "all methods": {"on_each_member's_sign": {"agree": 13, "disagree": 0}, "on_each_pair's_order": {"agree": 59, "disagree": 15, "too_close_to_tell": 4}}, "PBEsol against r²SCAN+rVV10": {"on_each_member's_sign": {"agree": 13, "disagree": 0}, "on_each_pair's_order": {"agree": 61, "disagree": 11, "too_close_to_tell": 6}, "mean_difference": -0.234, "mean_absolute_difference_as_percent_of_the_mean_size": 10.3, "mean_absolute_difference_in_changes_between_members_as_percent_of_their_mean_size": 43.3}, "RPBE against r²SCAN+rVV10": {"on_each_member's_sign": {"agree": 13, "disagree": 0}, "on_each_pair's_order": {"agree": 65, "disagree": 9, "too_close_to_tell": 4}, "mean_difference": 0.652, "mean_absolute_difference_as_percent_of_the_mean_size": 23.9, "mean_absolute_difference_in_changes_between_members_as_percent_of_their_mean_size": 32.2}}}]}